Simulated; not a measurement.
{"formula": "Tl3Bi2ScTe6", "space_group": "C2/m", "property": "effective masses", "method": {"name": "r²SCAN+rVV10 without spin–orbit coupling or phonons, as the bare bands' conductivity masses, averaged over each edge's carriers at 300 K", "program": "The DFT code and BoltzTraP2 26.3.1", "known_error": "In our tests on two lead chalcogenides, of whose gaps spin–orbit coupling takes much, masses without it were about four times the measured ones or more."}, "notes": ["A carrier's mass is the harmonic mean over directions.", "The distance to the next band is the least at one k-point, among the states within 0.1 eV of the edge.", "Coordinates of k are in the reciprocal axes of the conventional cell.", "The remaining notes are on the crystal's structure and ground state.", "The ground state's two gaps alone don't show whether spin–orbit coupling has inverted the bands.", "Without spin–orbit coupling, the gap in r²SCAN+rVV10 of a compound of Pb, Bi or Po can be far wider than the real one, as it is in PbTe and Bi₂Te₃.", "With spin–orbit coupling a gap in r²SCAN+rVV10 is usually too narrow, unless the bands are inverted, so it needn't be nearer the real one than the gap without."], "caution": "Some of these results are doubtful; see the notes after them.", "values": {"electron_mass_mₑ": 0.33, "electron_masses_by_direction_mₑ": {"at 9° from [10−1]": 0.19, "at 14° from [101]": 0.47, "along b": 0.64}, "electron_density_of_states_mass_mₑ": 1.0, "effective_density_of_conduction_states_at_300_K_per_cm3": 2.7e+19, "conduction_bottom_at": "zone-boundary point k = (0, 1, 0)", "distance_to_the_next_conduction_band_eV": 0.07, "hole_mass_mₑ": 0.56, "hole_masses_by_direction_mₑ": {"normal to the ab plane": 0.33, "along a": 0.77, "along b": 0.91}, "hole_density_of_states_mass_mₑ": 0.91, "effective_density_of_valence_states_at_300_K_per_cm3": 2.2e+19, "valence_top_at": "zone-boundary point k = (0, 0, 0.5)", "distance_to_the_next_valence_band_eV": 0.81}, "structure": {"cell": {"a": 7.68, "b": 13.301, "c": 8.305, "beta": 107.93}, "sites": [["Tl", "2a", 0, 0, 0], ["Tl", "4g", 0, 0.3283, 0], ["Bi", "4h", 0, 0.1656, 0.5], ["Sc", "2d", 0, 0.5, 0.5], ["Te", "4i", 0.2563, 0, 0.7178], ["Te", "8j", 0.2298, 0.3415, 0.7154]], "relaxed_in": "r²SCAN+rVV10", "starting_structure": "a calculated one from the Alexandria database"}, "ground_state": {"method": "r²SCAN+rVV10", "program": "dft", "energy_above_hull_meV_per_atom": 4, "magnetic_order": "none"}, "notes_on_the_results": {"notes": ["Spin–orbit coupling, which is left out, takes much of HSE06's gap, so the real masses may be far from these, and even several times lighter.", "HSE06 puts the conduction bottom at Γ, so the electrons' masses may differ from these.", "Spin–orbit coupling may invert these bands, which would make these masses false."]}, "run_times": {"this_property": ["r²SCAN+rVV10 single point with band energies, 6 runs (12 atoms, 63 k-points): from 20 s (bands at 52 k-points) to 60 s (bands at 320 k-points) on 16 vCPUs (Intel Xeon), summing to 4.3 min.", "r²SCAN+rVV10 single point with band energies (12 atoms, 63 k-points, bands at 2 k-points): 9 s on 4 vCPUs (AMD EPYC).", "BoltzTraP2, band interpolation and Boltzmann transport (12 atoms, 5 bands, 751 irreducible k-points): 26 s on 4 vCPUs (Intel Xeon).", "Together these used 71 vCPU-minutes."]}}